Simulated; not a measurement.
{"formula": "BaGdO2", "space_group": "R-3m", "property": "phonon spectrum", "method": {"name": "harmonic phonons by finite displacements in r²SCAN", "program": "The DFT code for the forces and phonopy 4.13 for the interpolation, with our own scripts for the force constants and sums", "known_error": "In our tests on crystals that r²SCAN makes magnetic metals, the highest optical frequency at Γ, without any longitudinal shift, was typically 4% from the measured one and at worst 19% (12 crystals), but it gave a stable ferromagnet (hcp Co) a large imaginary mode in two programs."}, "notes": ["The force constants are from frozen waves at 14 distinct wavevectors, on a superlattice that is at least 12 Å across.", "Its magnetic state has less symmetry than its space group, as has any distortion that comes with it, which can split modes, and where it makes two kinds of one named point, the softer is listed.", "The electrons are smeared by 0.15 eV, which weakens any anomaly that comes from the Fermi surface.", "The sums over the modes are given whether or not the crystal survives to each temperature, and leave out anharmonicity, thermal expansion, the electrons' part and the spins' part.", "The k-points can move a metal's low modes far: in our tests a denser mesh raised one by half in one metal, and made a large imaginary one real in another.", "An instability that the Fermi surface causes between the calculated wavevectors could be missed, as could a weak one to a uniform strain.", "The Debye temperature is that of a Debye spectrum with the same mean frequency, and can lie far from the usual one, which rests on the sound waves.", "The dispersion's lines are in the reciprocal axes of the conventional cell, and run from Γ up to the wave that doubles the primitive cell. A point with * is interpolated, which is least sure for the lowest branches, and can make a real mode imaginary. The moments make some equivalent directions unlike. Each line is only one of those, and its indices don't say which.", "Wavevectors q are in the reciprocal axes of the conventional cell.", "The remaining notes are on the crystal's structure and ground state.", "Without a U, r²SCAN can turn an insulating oxide or halide with moments into a metal.", "r²SCAN can choose the wrong magnetic order in a metal."], "caution": "Some of these results are doubtful; see the notes after them.", "values": {"has_imaginary_modes": false, "highest_frequency_cm-1": 398, "optical_frequencies_at_gamma_cm-1": [92, 92, 148, 280, 281, 293, 343, 344, 387], "frequencies_at_zone_boundary_cm-1": {"q = (0, 0, 3/2)": [61, 61, 74, 74, 103, 105, 279, 279, 296, 344, 345, 381], "q = (0, 1/2, 1)": [89, 94, 107, 115, 125, 188, 283, 301, 305, 323, 331, 391], "q = (1/2, 0, 1/2)": [92, 99, 107, 112, 124, 183, 285, 300, 304, 322, 331, 393]}, "dispersion_cm-1": {"(ζ, 0, 0)": {"ζ = 0": [0, 0, 0, 92, 92, 148, 280, 281, 293, 343, 344, 387], "ζ = 3/8*": [82, 90, 110, 117, 121, 171, 287, 296, 302, 326, 330, 390], "ζ = 3/4*": [72, 82, 93, 103, 114, 146, 272, 280, 286, 337, 341, 396], "ζ = 9/8*": [58, 60, 88, 89, 94, 127, 275, 283, 294, 339, 344, 385], "ζ = 3/2": [89, 94, 107, 115, 125, 188, 283, 301, 305, 323, 331, 391]}, "(ζ, ζ, 0)": {"ζ = 0": [0, 0, 0, 92, 92, 148, 280, 281, 293, 343, 344, 387], "ζ = 1/6*": [70, 78, 111, 112, 128, 146, 278, 295, 296, 327, 339, 391], "ζ = 1/4*": [86, 99, 115, 120, 138, 172, 262, 308, 309, 331, 342, 390], "ζ = 1/3*": [95, 104, 113, 116, 164, 166, 258, 315, 319, 338, 345, 377], "ζ = 1/2": [89, 94, 107, 115, 125, 188, 283, 301, 305, 323, 331, 391]}, "(0, 0, ζ)": {"ζ = 0": [0, 0, 0, 92, 92, 148, 280, 281, 293, 343, 344, 387], "ζ = 3/8*": [19, 20, 29, 90, 90, 145, 280, 281, 294, 344, 344, 386], "ζ = 3/4*": [37, 38, 56, 86, 86, 137, 280, 280, 294, 344, 344, 384], "ζ = 9/8*": [52, 53, 80, 80, 82, 123, 279, 280, 295, 344, 344, 382], "ζ = 3/2": [61, 61, 74, 74, 103, 105, 279, 279, 296, 344, 345, 381]}}, "density_of_states": {"bin_width_cm-1": 20, "percent_of_modes": [0, 0, 1, 4, 14, 15, 8, 3, 4, 1, 0, 0, 0, 6, 11, 7, 13, 4, 0, 8]}, "mean_frequency_cm-1": 216, "mean_frequency_by_element_cm-1": {"Ba": 105, "Gd": 126, "O": 317}, "debye_temperature_of_the_mean_frequency_K": 415, "widest_gap_cm-1": 67, "branch_groups": [{"branches": 6, "range_cm-1": [0, 189], "kinetic_energy_percent": {"Ba": 50, "Gd": 48}}, {"branches": 5, "range_cm-1": [256, 346], "kinetic_energy_percent": {"O": 97}}, {"branches": 1, "range_cm-1": [375, 398], "kinetic_energy_percent": {"O": 100}}], "zero_point_energy_meV_per_atom": 40.2, "vibrational_free_energy_meV_per_atom": {"50 K": 40, "100 K": 37, "200 K": 21, "298 K": -5, "600 K": -124, "1000 K": -342}, "vibrational_entropy_J_per_K_mol_atoms": {"50 K": 2.8, "100 K": 9.2, "200 K": 20.7, "298 K": 29.2, "600 K": 45.6, "1000 K": 58.2}, "isochoric_heat_capacity_J_per_K_mol_atoms": {"50 K": 6.0, "100 K": 12.8, "200 K": 19.9, "298 K": 22.4, "600 K": 24.3, "1000 K": 24.7}, "isochoric_specific_heat_at_298_K_J_per_g_K": 0.274, "mean_on_site_force_constant_N_per_m": {"Ba": 94, "Gd": 169, "O": 97}, "rms_displacement_along_one_axis_at_298_K_Å": {"Ba": 0.078, "Gd": 0.069, "O": 0.083}, "rms_displacement_along_one_axis_at_0_K_Å": {"Ba": 0.035, "Gd": 0.031, "O": 0.059}, "rms_displacement_by_axis_at_298_K_Å": {"Ba": {"c": 0.078, "perpendicular to c": 0.077}, "Gd": {"c": 0.079, "perpendicular to c": 0.063}, "O": {"c": 0.083, "perpendicular to c": 0.083}}}, "structure": {"cell": {"a": 3.581, "c": 18.751}, "sites": [["Ba", "3a", 0, 0, 0], ["Gd", "3b", 0, 0, 0.5], ["O", "6c", 0, 0, 0.2296]], "relaxed_in": "r²SCAN", "starting_structure": "a calculated one from the Alexandria database"}, "ground_state": {"method": "r²SCAN", "program": "dft", "energy_above_hull_meV_per_atom": 90, "magnetic_order": "antiferromagnetic"}, "notes_on_the_results": {"notes": ["The zone's boundary is listed only where a wave doubles the cell. The softest mode there has 92% of its kinetic energy on Gd, and moves the atoms mostly perpendicular to c. Gd moves furthest.", "It's calculated as a metal, without LO–TO splitting, so if the real crystal has a gap, the top of each band of modes may be too low.", "The forces are those of its calculated antiferromagnetic order at 0 K."]}, "run_times": {"this_property": ["r²SCAN single point, 81 runs (spin-polarised): from 23 s (8 atoms, 1,024 k-points) to 20 min (32 atoms, 256 k-points) on 16 vCPUs (Intel Xeon), summing to 8.9 h.", "phonopy, phonon spectrum and thermal properties from given force constants (4 atoms): 1 s on 4 vCPUs (AMD EPYC).", "phonopy, phonon density of states from given force constants (4 atoms): 1 s on 4 vCPUs (AMD EPYC).", "phonopy, phonon dispersion from given force constants (4 atoms): 1 s on 4 vCPUs (AMD EPYC).", "Together these used 143 vCPU-hours."]}}